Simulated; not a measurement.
{"formula": "ScZr2Ru3", "space_group": "P4/mmm", "property": "Bader charges", "method": {"name": "r²SCAN, with Bader's analysis of the density", "program": "our DFT code", "known_error": "In our tests on over 100 crystals, our DFT code's and VASP's mean charges of an element differed by 0.01 e in the median, and by about 0.3 e at most, in perchlorates, where our DFT code's match a calculation with all the electrons."}, "notes": ["Sites are numbered by element in the order of the structure's list, and are given only where an element's atoms differ by 0.05 e or more.", "A Bader charge is not an oxidation state: in a salt it's usually smaller, and in an alloy it also counts how the atoms share the space.", "Our own script averages the atoms' charges, and gives any maximum of the density on a bond between two like atoms of a non-metal or metalloid to those atoms.", "Electrons between the atoms, as in an electride, count as an atom's unless the density has a maximum there."], "values": {"mean_charges_e": {"Sc": 1.53, "Zr": 1.55, "Ru": -1.54}, "charges_of_unlike_sites_e": {"Ru1": -1.48, "Ru2": -1.57}, "mean_basin_volumes_Å3": {"Sc": 10.2, "Zr": 12.9, "Ru": 22.0}}, "structure": {"cell": {"a": 3.242, "c": 9.71}, "sites": [["Sc", "1a", 0, 0, 0], ["Zr", "2g", 0, 0, 0.3295], ["Ru", "1d", 0.5, 0.5, 0.5], ["Ru", "2h", 0.5, 0.5, 0.169]], "relaxed_in": "r²SCAN", "starting_structure": "a calculated one from the Open Quantum Materials Database"}, "ground_state": {"method": "r²SCAN", "program": "our DFT code", "energy_above_hull_meV_per_atom": 8, "magnetic_order": "none"}, "notes_on_the_results": {"notes": ["The remaining notes are on the crystal's structure and ground state.", "The crystal lies 8 meV per atom above another structure of this formula, one from Alexandria in space group P-3m1."]}, "run_times": {"this_property": ["Our DFT code, r²SCAN single point with Bader charges (6 atoms, 864 k-points): 14 s on 4 vCPUs (AMD EPYC)."]}}